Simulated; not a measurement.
{"formula": "Mo3SeCl7", "space_group": "P3m1", "property": "a calculation that gave no result", "of": {"calculation": "magnetocrystalline anisotropy", "settings": {"functional": "r2SCAN", "self-consistent": false}}, "method": {"name": "magnetocrystalline anisotropy, for the crystal as relaxed in r²SCAN+U+rVV10 (U = 2.7 eV on Mo)", "program": "dft"}, "notes": ["The remaining notes are on the crystal's structure and ground state.", "r²SCAN+U+rVV10 can choose the wrong magnetic order, or give one to a crystal that really has none."], "caution": "The crystal's structure or ground state is in some doubt; see the notes after the results.", "structure": {"cell": {"a": 7.308, "c": 5.859}, "sites": [["Mo", "3d", 0.1668, 0.8332, 0], ["Se", "1a", 0, 0, 0.2512], ["Cl", "1b", "1/3", "2/3", 0.7395], ["Cl", "3d", 0.4938, 0.5062, 0.2329], ["Cl", "3d", 0.8385, 0.1615, 0.7668]], "relaxed_in": "r²SCAN+U+rVV10 (U = 2.7 eV on Mo)", "starting_structure": "a calculated one, made by putting other elements into a structure from the Materials Project or the Crystallography Open Database and relaxing it with the learned potential PET-OMat"}, "ground_state": {"method": "r²SCAN+U+rVV10", "program": "dft", "energy_above_hull_meV_per_atom": 15, "magnetic_order": "antiferromagnetic"}, "notes_on_the_results": {"notes": ["The anisotropy is not settled, since spin–orbit coupling cants the spins or mixes the levels too strongly for second variation to hold. Second variation gives K = 0.50 MJ/m³, which isn't given as a value. Spin–orbit coupling is added to the collinear state by second variation. In r²SCAN the spin moments within atomic spheres are Mo ±2.11 and ±2.08; Se ±0.04; Cl2 ±0.04 and 0.00; Cl3 ±0.04 μB. This calculation leaves out the U, so its moments and gap differ from the ground state's. Without spin–orbit coupling, and on a rough k-mesh, the gap is about 1.4 eV. The finest k-mesh has 128 points, with 287 empty bands and a smearing of 0.05 eV.", "The remaining notes are on the crystal's structure and ground state.", "The crystal's relaxation moved far from the starting structure.", "In its magnetic order, a distortion strains the crystal by up to 0.7% and shifts atoms by up to 0.03 Å, which is averaged out in the structure that is given.", "A U works against bonds between atoms of Mo or W, and favours moments in their place. In this crystal, atoms of Mo or W have moments, and their polyhedra share edges or faces. Not all such neighbours really bond. But if these do, their moments, their couplings and the gap may be false, and a form with shorter bonds may be more stable.", "The gap in r²SCAN+U+rVV10 may be too narrow, but a U on Mo or W can also open a gap in a crystal that is really a metal."]}, "run_times": {"this_calculation": ["r²SCAN single point with force-theorem magnetic anisotropy, 2 runs (22 atoms, 16 k-points, spin-polarised): 1.9 min and 5.6 min (128-point k-mesh for the non-self-consistent bands) on 16 vCPUs.", "pymatgen, Ewald sums of magnetic dipoles: 1 s on 4 vCPUs (AMD EPYC).", "Together these used 2.0 vCPU-hours."]}}